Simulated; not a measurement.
{"material": "A free film of tetragonal (P4₂/nmc) ZrO2 with (101) faces, 6 layers of cations thick, at its crystal's own lattice, with 2 × (H2O taken up) on each face of the cell, doped with 1 × (1 Sr for Zr and 1 O vacancy) in the cell", "series": ["A free film of tetragonal (P4₂/nmc) ZrO2 with (101) faces, 6 layers of cations thick, at its crystal's own lattice, with both faces ended alike, doped with 1 × (1 Sr for Zr and 1 O vacancy) in the cell. What changes is the ending.", "A free film of a compound in the phase tetragonal (P4₂/nmc) with (101) faces, 6 layers of cations thick, at its crystal's own lattice, with 2 × (H2O taken up) on each face of the cell, doped with 1 × (1 Sr for the host's cation and 1 O vacancy) in the cell. What changes is the compound.", "A free film of ZrO2, 6 layers of cations thick, with 4 in each, at its crystal's own lattice, with 2 × (H2O taken up) on each face of the cell, doped with 1 × (1 Sr for Zr and 1 O vacancy) in the cell. What changes is the phase and its face.", "A free film of tetragonal (P4₂/nmc) ZrO2 with (101) faces, 6 layers of cations thick, at its crystal's own lattice, with 2 × (H2O taken up) on each face of the cell, doped with 1 × (a dopant's neutral group) in the cell. What changes is the dopant."], "method": "Plane-wave PAW DFT in VASP 6.6.1, with static nuclei and a 600 eV cutoff, on a neutral periodic film of Zr23SrO51H8 with 14 Å of vacuum and a dipole correction. It was cut from the crystal's r²SCAN+rVV10 structure (indexed on a cell of 3.595, 3.595 and 5.204 Å at 90.0°, 90.0° and 90.0°), with a face of 7.189 × 7.275 Å at 60.4°. Energies are on a 1×2 k-mesh that is shifted off Γ. Levels are on a 2×2 one with Γ, which can miss a band's edge, and so are HSE06's energies, as differences from r²SCAN+rVV10's. One-shot HSE06 is HSE06's energy and levels on r²SCAN+rVV10's orbitals, without self-consistency. There is no vibrational energy, substrate or electrode. The cell has 24 cation sites, 4 in each layer, so the dopants aren't dilute. At each depth the learned potential PET-MAD, with an electrostatic term of ours, searched their sites and surroundings, from the undoped film's r²SCAN+rVV10 structure. The dopants stay in the named layers of cations, or for an anion beside them, and anything that only balances their charge may lie about a layer further. The middle is only 2 layers under a face's, so it isn't the bulk. It is both central layers, which dopants may share, so the sign of the vacuum's step there can depend on which the search took. The faces' water and hydroxyls start as in the undoped film. Their protons may move, and their O may be replaced or taken, but they weren't otherwise searched again. A vacancy is the undoped film's site that ends empty, so one at an adsorbed water's or hydroxyl's place means that this has filled the vacancy in the lattice. r²SCAN+rVV10 relaxed the lowest few, with every atom free and steps from PET-MAD, and the other functionals' values are single points on the lowest that keeps the phase, or failing that the lowest. For the solution energy the undoped film takes up 1 cation of rock-salt SrO and gives off 1 cation of monoclinic ZrO2. By our own mark, a doped film keeps its phase if the bonds of the half of its cations that lie furthest from the dopants are, as vectors, within 0.16 Å of the undoped film's on average.", "known_errors": ["r²SCAN+rVV10's segregation energies, against 4 estimated from annealed surfaces (Y in ZrO2 and Al2O3, Ca in MgO and Mg in Al2O3): 143% off on average (our mark is 50%), and 3 are too large in size; 4 of 4 have the right sign. This missed our marks. Their trends across dopants, and the solution energies, are unchecked.", "The crystals' ionisation energies in HSE06, one-shot or self-consistent, against 9 from photoemission on oxides and GaN: 7% off on average (our mark is 10%), and 3 are too large in size; the changes between them are 71% off (mark 50%), and 24 of 27 go the right way. This missed our marks.", "A search with twice the effort, from another seed, found a lower form, by over 0.05 eV a cell, in 3 of 35 of the dopants' depths that keep their phase. The largest gain was 1.05 eV a cell, or 70% of their mean solution energy.", "With hydrogen on the faces, the levels depend on which of several nearly tied arrangements is lowest. In 33 of our first 94 watered films with several forms, those within 0.1 eV of each other differed by over 0.5 eV in the vacuum's step, and by up to 1.9 eV, or 30% of an ionisation energy.", "In PBEsol, Quantum ESPRESSO's energies for each area differ from VASP's by 1.1% on average, in 82 of our bare films.", "On average over the 319 of our bare ZrO2 films that had both, one-shot HSE06 differs from self-consistent HSE06 by 0.2% in the energy for each area, +0.05 eV (+0.6%) in the ionisation energy and +0.12 eV (+2.4%) in the gap.", "A dopant's own empty level may be further off. One-shot gaps are wider than self-consistent ones by 10% in TiO2, 32% in CeO2, and within 5% of them in our other compounds that had both.", "A doped film often has several nearly tied forms, and which is lowest can change the vacuum's step by 1 eV, or as much as its whole size."], "doubts": ["Some of these results are doubtful; see the notes after them."], "thickness_at_the_crystal's_density_nm": 1.77, "segregation_energy_eV_per_Sr": {"about": "The film's energy with the dopants there, over that with them in its middle.", "in the top layer": {"r²SCAN+rVV10": -1.995, "r²SCAN": -1.858, "PBEsol": -1.749, "LDA": -1.939, "one-shot HSE06": -1.746, "methods_agree_on_the_sign": "yes"}, "in the second layer": {"r²SCAN+rVV10": -0.926, "r²SCAN": -0.813, "PBEsol": -0.952, "LDA": -1.225, "one-shot HSE06": -0.797, "methods_agree_on_the_sign": "yes"}}, "about_the_edges": "Against the vacuum beside each face. The film's own edges are its last filled and first empty levels, wherever in the film they lie.", "the_undoped_film's_own_edges_eV": {"r²SCAN+rVV10": {"top": {"ionisation_energy": 6.88, "electron_affinity": 2.27}, "bottom": {"ionisation_energy": 6.88, "electron_affinity": 2.27}, "gap": 4.61}, "one-shot HSE06": {"top": {"ionisation_energy": 7.69, "electron_affinity": 1.78}, "bottom": {"ionisation_energy": 7.69, "electron_affinity": 1.78}, "gap": 5.9}}, "about_the_sites": "Coordinations are Hoppe's effective ones, with their weighted bond lengths, and charges are Bader's. A vacancy's place is the undoped film's O site that is left over when the others are paired with the doped film's anions. Those often move so that two or more sites share the vacancy, and another of them, a few Å away, could then as well have been given.", "with_the_dopants": {"in the top layer": {"search": "PET-MAD relaxed 895 starts, of which 7 left the phase, and r²SCAN+rVV10 relaxed 2. Of PET-MAD's starts, 2 came from the forms that like dopants or hosts take. The others ended +0.25 eV from this one.", "r²SCAN+rVV10_change_in_the_bonds_far_from_them_A": 0.01, "that_change_in_each_layer_from_the_top_A": [0.41, 0.11, 0.04, 0.01, 0.01, 0.0], "solution_energy_eV_per_Sr": {"r²SCAN+rVV10": -1.42, "r²SCAN": -1.372, "PBEsol": -1.45, "LDA": -1.675, "one-shot HSE06": -1.443, "methods_agree_on_the_sign": "yes"}, "change_from_the_undoped_film_in_the_top's_vacuum_over_the_bottom's_eV": {"r²SCAN+rVV10": -1.14, "r²SCAN": -1.14, "PBEsol": -1.08, "LDA": -1.08}, "the_film's_own_edges_eV": {"r²SCAN+rVV10": {"top": {"ionisation_energy": 5.75, "electron_affinity": 1.16}, "bottom": {"ionisation_energy": 6.89, "electron_affinity": 2.3}, "gap": 4.59}, "one-shot HSE06": {"top": {"ionisation_energy": 6.53, "electron_affinity": 0.67}, "bottom": {"ionisation_energy": 7.67, "electron_affinity": 1.81}, "gap": 5.86}}, "r²SCAN+rVV10_sites": [{"what": "Sr", "depth_under_the_top_layer_A": -0.28, "coordination": 6.8, "bond_A": 2.488, "bader_charge_e": 1.64}, {"what": "O vacancy", "depth_under_the_top_layer_A": -2.15, "distances_to_those_before_A": [1.88]}]}, "in the second layer": {"search": "PET-MAD relaxed 1045 starts, of which 21 left the phase, and r²SCAN+rVV10 relaxed 2. Of PET-MAD's starts, 2 came from the forms that like dopants or hosts take. The others ended +0.20 eV from this one.", "r²SCAN+rVV10_change_in_the_bonds_far_from_them_A": 0.04, "that_change_in_each_layer_from_the_top_A": [1.02, 0.6, 0.22, 0.06, 0.02, 0.02], "solution_energy_eV_per_Sr": {"r²SCAN+rVV10": -0.351, "r²SCAN": -0.327, "PBEsol": -0.653, "LDA": -0.961, "one-shot HSE06": -0.494, "methods_agree_on_the_sign": "yes"}, "change_from_the_undoped_film_in_the_top's_vacuum_over_the_bottom's_eV": {"r²SCAN+rVV10": -1.07, "r²SCAN": -1.07, "PBEsol": -0.95, "LDA": -0.95}, "the_film's_own_edges_eV": {"r²SCAN+rVV10": {"top": {"ionisation_energy": 5.82, "electron_affinity": 1.56}, "bottom": {"ionisation_energy": 6.89, "electron_affinity": 2.63}, "gap": 4.26}, "one-shot HSE06": {"top": {"ionisation_energy": 6.63, "electron_affinity": 1.09}, "bottom": {"ionisation_energy": 7.7, "electron_affinity": 2.16}, "gap": 5.54}}, "r²SCAN+rVV10_sites": [{"what": "Sr", "depth_under_the_top_layer_A": 2.86, "coordination": 7.1, "bond_A": 2.483, "bader_charge_e": 1.6}, {"what": "O vacancy", "depth_under_the_top_layer_A": 0.88, "distances_to_those_before_A": [4.1]}]}, "in the middle": {"search": "PET-MAD relaxed 636 starts, of which 138 left the phase, and r²SCAN+rVV10 relaxed 3. Of PET-MAD's starts, 2 came from the forms that like dopants or hosts take. The others ended +0.08 and +0.08 eV from this one.", "r²SCAN+rVV10_change_in_the_bonds_far_from_them_A": 0.14, "that_change_in_each_layer_from_the_top_A": [0.04, 0.07, 0.16, 0.47, 0.4, 0.34], "solution_energy_eV_per_Sr": {"r²SCAN+rVV10": 0.575, "r²SCAN": 0.487, "PBEsol": 0.299, "LDA": 0.264, "one-shot HSE06": 0.303, "methods_agree_on_the_sign": "yes"}, "change_from_the_undoped_film_in_the_top's_vacuum_over_the_bottom's_eV": {"r²SCAN+rVV10": -0.13, "r²SCAN": -0.13, "PBEsol": -0.16, "LDA": -0.15}, "the_film's_own_edges_eV": {"r²SCAN+rVV10": {"top": {"ionisation_energy": 6.85, "electron_affinity": 2.36}, "bottom": {"ionisation_energy": 6.98, "electron_affinity": 2.49}, "gap": 4.49}, "one-shot HSE06": {"top": {"ionisation_energy": 7.59, "electron_affinity": 1.86}, "bottom": {"ionisation_energy": 7.73, "electron_affinity": 1.99}, "gap": 5.73}}, "r²SCAN+rVV10_sites": [{"what": "Sr", "depth_under_the_top_layer_A": 9.07, "coordination": 7.9, "bond_A": 2.466, "bader_charge_e": 1.59}, {"what": "O vacancy", "depth_under_the_top_layer_A": 9.59, "distances_to_those_before_A": [4.09]}]}}, "r²SCAN+rVV10_structure_with_the_dopants_in_the_top_layer": {"cell_A": [[7.189, 0.0, 0.0], [3.595, 6.325, 0.0], [0.0, 0.0, 34.2]], "fractional_positions": {"H": "0.3872 0.0451 0.7950; 0.1277 0.3614 0.7748; 0.5387 0.3116 0.7742; 0.6156 0.7914 0.7656; 0.4891 0.0242 0.2232; 0.9891 0.0240 0.2232; 0.5618 0.3763 0.2051; 0.0620 0.3764 0.2050", "O": "0.4976 0.0391 0.7784; 0.6723 0.6644 0.7485; 0.1108 0.3275 0.7484; 0.5662 0.3276 0.7472; 0.1424 0.7181 0.7379; 0.3164 0.9411 0.7034; 0.7462 0.9403 0.7023; 0.7818 0.4421 0.6892; 0.2947 0.4065 0.6890; 0.4137 0.6387 0.6536; 0.9493 0.6385 0.6526; 0.9684 0.0660 0.6475; 0.4617 0.0783 0.6440; 0.6069 0.2997 0.6108; 0.0962 0.2987 0.6106; 0.6354 0.7281 0.6033; 0.1355 0.7356 0.6004; 0.7650 0.9620 0.5677; 0.2754 0.9624 0.5674; 0.3066 0.3892 0.5596; 0.8028 0.3966 0.5570; 0.9411 0.6232 0.5241; 0.4381 0.6229 0.5240; 0.9743 0.0531 0.5156; 0.4758 0.0521 0.5151; 0.1084 0.2845 0.4807; 0.6096 0.2845 0.4807; 0.6447 0.7131 0.4717; 0.1438 0.7149 0.4712; 0.2788 0.9452 0.4375; 0.7784 0.9451 0.4375; 0.3151 0.3723 0.4285; 0.8150 0.3726 0.4284; 0.9475 0.6073 0.3938; 0.4477 0.6073 0.3938; 0.9850 0.0322 0.3846; 0.4849 0.0324 0.3843; 0.1192 0.2638 0.3514; 0.6193 0.2638 0.3514; 0.1566 0.6894 0.3415; 0.6566 0.6895 0.3414; 0.2872 0.9280 0.3060; 0.7875 0.9280 0.3060; 0.8283 0.3457 0.2954; 0.3282 0.3457 0.2953; 0.4596 0.5827 0.2629; 0.9596 0.5827 0.2629; 0.5054 0.9914 0.2508; 0.0055 0.9914 0.2508; 0.6333 0.2368 0.2161; 0.1334 0.2369 0.2161", "Sr": "0.9485 0.1049 0.7252", "Zr": "0.4399 0.1246 0.7176; 0.4387 0.6184 0.7133; 0.9475 0.6173 0.7124; 0.7854 0.4324 0.6301; 0.7822 0.9398 0.6277; 0.2807 0.9382 0.6273; 0.2832 0.4357 0.6269; 0.6235 0.7549 0.5424; 0.1208 0.2592 0.5410; 0.6225 0.2586 0.5410; 0.1228 0.7568 0.5409; 0.4633 0.0758 0.4553; 0.9630 0.0764 0.4550; 0.4614 0.5806 0.4540; 0.9606 0.5806 0.4539; 0.3054 0.3915 0.3688; 0.8052 0.3918 0.3686; 0.7994 0.9033 0.3664; 0.2994 0.9033 0.3663; 0.1500 0.7019 0.2831; 0.6500 0.7019 0.2830; 0.6409 0.2205 0.2747; 0.1410 0.2204 0.2747"}}, "notes_on_the_results": {"doubts": ["With the host's own atoms put back, the film with the dopants in the second layer relaxes in PET-MAD to 0.99 eV over the undoped film, so its values probably include a lasting rearrangement of the host or its protons.", "With the dopants in the middle, the bonds of a face's layer change by 0.34 Å, though the film passes our mark, so the values that count from it include that rearrangement."]}, "run_times": ["a crystal's r²SCAN+rVV10 relaxation in VASP, with steps from PET-MAD, 2 runs (12 atoms): 274 to 305 s each on 16 vCPUs (AMD EPYC).", "a search of the faces with the learned potential PET-MAD, 4 runs (72 to 84 atoms): 197 to 737 s each on 16 vCPUs (AMD EPYC, Intel Xeon).", "a film's r²SCAN+rVV10 relaxation in VASP, with steps from PET-MAD, 11 runs (72 to 84 atoms): 1,115 to 2,351 s each on 16 vCPUs (AMD EPYC, Intel Xeon).", "a search of the dopants' sites with the learned potential PET-MAD, 16 runs (83 atoms): 369 to 1,929 s each on 32 vCPUs (AMD EPYC, Intel Xeon).", "a search of the dopants' sites with the learned potential PET-MAD, 5 runs (83 atoms): 27 to 170 s each on 8 vCPUs (AMD EPYC, Intel Xeon).", "a film's single points in VASP, in r²SCAN+rVV10, r²SCAN, PBEsol and the LDA, with Bader's charges by critic2, 4 runs (83 to 84 atoms): 1,920 to 2,496 s each on 16 vCPUs (AMD EPYC, Intel Xeon).", "a film's one-shot HSE06 single point in VASP, after one in r²SCAN+rVV10, 4 runs (83 to 84 atoms): 1,438 to 2,212 s each on 32 vCPUs (AMD EPYC, Intel Xeon).", "a crystal's single points in VASP, in r²SCAN+rVV10, r²SCAN, PBEsol and the LDA, with Bader's charges by critic2, 2 runs (2 to 12 atoms): 99 to 263 s each on 8 vCPUs (AMD EPYC).", "a crystal's one-shot HSE06 single point in VASP, after one in r²SCAN+rVV10, 3 runs (2 to 12 atoms): 41 to 312 s each on 8 vCPUs (AMD EPYC).", "a crystal's r²SCAN+rVV10 relaxation in VASP, with steps from PET-MAD (2 atoms): 77 s on 8 vCPUs (AMD EPYC).", "a crystal's single points in VASP, in r²SCAN+rVV10, r²SCAN, PBEsol and the LDA, with Bader's charges by critic2 (12 atoms): 179 s on 16 vCPUs (AMD EPYC)."]}